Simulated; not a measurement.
{"formula": "Fr2WF7", "space_group": "C2/c", "property": "magnetic ground state among collinear orders", "method": {"name": "r²SCAN+U (U = 3 eV on W)", "program": "dft", "known_error": "On oxides and halides with a U in our tests, it told rightly whether a magnet has a net moment or is an antiferromagnet in 158 of 184, missed measured ordered moments by 0.3 μB on average, and gave an order to 10 of 11 that really have none."}, "notes": ["The moments are spins alone, and a site's is that within a sphere whose radius is about 0.4 of its atom's shortest bond. That holds only a third to three quarters of a 4d or 5d ion's spin.", "The values with spin–orbit coupling rest on a further run, with no atom moved and the spins started along c. All the others leave it out.", "Nearly all the compounds of Fr from which the hull is built are copies of like elements' compounds, so a missing competing phase is likelier than usual.", "This is the lowest state found from 15 collinear starts.", "The gap in r²SCAN+U may be too narrow, but a U on Mo or W can also open a gap in a crystal that is really a metal.", "The magnetic orders were compared without spin–orbit coupling, which is strong on W, and can change which is lowest.", "A U can give moments to a compound with one d electron that really has none, as it does the metal SrVO₃, and VO₂, whose ions really pair."], "caution": "Some of these results are doubtful; see the notes after them.", "structure": {"cell": {"a": 15.424, "b": 6.728, "c": 11.24, "beta": 137.63}, "sites": [["Fr", "8f", 0.1646, 0.2027, 0.2487], ["W", "4e", 0, 0.7232, 0.25], ["F", "4e", 0, 0.4251, 0.25], ["F", "8f", 0.0827, 0.0377, 0.9057], ["F", "8f", 0.085, 0.2853, 0.6817], ["F", "8f", 0.1581, 0.3617, 0.9819]], "relaxed_in": "r²SCAN+U (U = 3 eV on W)", "starting_structure": "a guess, made by putting other elements into another crystal's structure, with its cell estimated from like compounds, by learned potentials and a fit to DFT's volumes"}, "values": {"magnetic_order": "ferromagnetic", "kind_of_order_is_decided_in_this_method": false, "net_moment_μB_per_formula_unit": 1.0, "magnetisation_T": 0.059, "site_moments_μB": {"W": 0.46}, "with_spin_orbit": {"sizes_of_spin_moments_μB": {"W": 0.46}, "net_spin_moment_μB_per_formula_unit": 0.98}, "without_it_on_the_same_k_points": {"sizes_of_spin_moments_μB": {"W": 0.46}, "net_spin_moment_μB_per_formula_unit": 1.0}}, "ground_state": {"method": "r²SCAN+U", "program": "dft", "energy_above_hull_meV_per_atom": 0}, "notes_on_the_results": {"notes": ["The lowest orders that were compared lie within 1 meV per magnetic atom of each other, so in this method the crystal would order only below about 10 K, if at all, unless other pairs of spins couple more strongly.", "The magnetic order is undecided, since the lowest states are too close to rank with confidence. One of them has opposed spins and no net moment, and the values are for another.", "The electrons with a U may settle in several states, and this is the lowest that a search found in this cell."]}}